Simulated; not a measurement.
{"molecule": "BF2(NH2)", "what": "How aminodifluoroborane ionises, takes up an electron and breaks into ions, in the gas", "formula": "H2BF2N", "ligands": {"NH2": "amido"}, "about": "Each species is calculated as one molecule in vacuum, in its lowest form found. Molecules are chosen to fill series, and some have never been made.", "series": ["The ions of MF2(NH2), in the gas", "The ions of B(NH2)X2, in the gas", "The ions of BF2X, in the gas", "The ions of BFₙ(NH2), in the gas", "The ions of BF₃₋ₙ(NH2)ₙ, in the gas", "Ions by the loss of F from MF2(NH2), in the gas", "Ions by the loss of X from B(NH2)X2, in the gas", "Ions by the loss of F from BF2X, in the gas", "Ions by the loss of F from BF₃₋ₙ(NH2)ₙ, in the gas", "Ions by the loss of NH2 from MF2(NH2), in the gas", "Ions by the loss of NH2 from B(NH2)X2, in the gas", "Ions by the loss of X from BF2X, in the gas", "Ions by the loss of NH2 from BFₙ(NH2), in the gas", "Ions by the loss of NH2 from BF₃₋ₙ(NH2)ₙ, in the gas"], "method": {"program": "PySCF 2.15.1, with density fitting. Our own code converges most of its orbitals, by direct minimisation, moves the atoms, and does some of its sums in a faster order.", "structures": "Relaxed in ωB97X-D3(BJ) and def2-TZVP (def2-SVP on C and H past 12 atoms), with core potentials beyond Kr, and with diffuse s and p functions for an anion. Differences of its forces gave the harmonic vibrations. Hirshfeld's charges and spins rest on spherical, spin-restricted Hartree–Fock atoms in their ground configurations, with fractional fillings.", "search": "A neutral's shapes, conformers and spins were searched with the learned potential OrbMol-v2, and then with DFT. Each ion was relaxed in its likely spins, first in def2-SVP, from the neutral's structure, from forms that the potential proposed and, with up to 8 atoms, from stretched and bent ones. It's the lowest form that any start reached, even if its bonds changed. Other isomers weren't searched for, and may lie lower.", "energies": "Differences of single points on those structures, with all electrons and scalar relativity (X2C), in x2c-TZVPPall with diffuse s, p and d functions (on H, x2c-TZVPall with a diffuse s). Each electronic state is the lowest found in ωB97X-D3(BJ), and the other methods start from it. Open shells are unrestricted, and so is a singlet where that was found to lower it. The main method is ωB97M-V, whose VV10 term is added after convergence, and B2GP-PLYP is a double hybrid. Each species has the spin that is lowest in ωB97M-V, unless all three other functionals put another lower. PBE0, and r²SCAN more so, tend to spread a hole or an extra electron too widely, which makes such ions too stable. An anion counts only if it holds its electron, in ωB97M-V and at its own structure, since the energy of one that doesn't depends on the basis.", "CCSD(T)": "On BHandHLYP's determinant of the same state, in x2c-QZVPPall with diffuse s to f functions (on H, x2c-TZVPPall with diffuse s and p). The empty orbitals are cut to the natural ones with fillings over about 10⁻⁴, and MP2 adds the rest. The valence is correlated, with the outer core of groups 1 to 12 and the filled d shell of groups 13 and 14. It isn't extrapolated to a complete basis.", "shared_terms": "Every method's value includes the same spin–orbit shift, from two-component X2C with Boettger's screening, in a split-valence basis, with 30% exact and 70% non-collinear Slater exchange, whose spin part is scaled where a transition metal's spin would otherwise change. In tests that scaling itself lowered a state by up to 0.14 eV (2% of an ionisation energy), and which states had it isn't recorded. The shift can also miss much of a degenerate level's lowering, which matters most in small radicals of heavy metals. Adiabatic values and thresholds are for 0 K, with the same unscaled zero-point energies. Vertical ones have none. An affinity is positive where the anion lies below the neutral.", "neutrals_whose_search_was_refined_in_PBE0-D3(BJ)_in_dft": ["BF2(NH2)", "BF2", "NH2"]}, "checks_against_measurements": ["On 58 measured vertical ionisation energies of main-group molecules (all closed-shell, and mostly halides, hydrides and organics), ωB97M-V is off by a mean of 0.14 eV (1.3%), which passes the limit of 3% that was set beforehand, as do its trends. Its mean signed error is -0.7%, and its largest is 0.64 eV. Its differences between related molecules are 8% off, and 123 of the 123 that are clearly not zero have the right sign. The other methods' mean errors are PBE0-D3(BJ) 2.6% on 58, r²SCAN-D4 3.9% on 58, B2GP-PLYP-D3(BJ) 1.5% on 58, CCSD(T) 0.8% on 57.", "On 34 measured adiabatic ionisation energies of main-group molecules (mostly small hydrides, halides and alkyls, and none of Ga, In, Sn or Zn), ωB97M-V is off by a mean of 0.16 eV (1.6%), which passes the limit of 3% that was set beforehand, as do its trends. It had no case like this one, so this counts as unchecked.", "On 16 measured thresholds of dissociative ionisation (of halomethanes, three hydrides and three carbonyls), ωB97M-V is off by a mean of 0.25 eV (2.1%), which passes the limit of 3% that was set beforehand, as do its trends. It had no case like this one, so this counts as unchecked.", "Vertical affinities and the other thresholds have no check of their own."], "check_of_the_search": "120 of these molecules, of up to 25 atoms, were drawn at random and calculated again from other starts, with twice the search. Of 63 main-group ones, 59 kept their ionisation energies and adiabatic affinity within 0.05 eV (about 0.5% of an ionisation energy), and in 1 a value changed by over 0.2 eV or only one search found the ion. Of 57 with a transition metal, 54 kept their ionisation energies and adiabatic affinity within 0.05 eV (about 0.5% of an ionisation energy), and in none a value changed by over 0.2 eV or only one search found the ion.", "check_in_a_second_code": "Psi4 1.11 repeated ωB97M-V's single points for 56 small molecules drawn at random, from its own first guess and with no search for the electronic state. Of 99 adiabatic ionisation energies and affinities, 88 agree within 0.02 eV (about 0.2% of an ionisation energy, or 1% of an affinity), and 9 differ by over 0.1 eV. In 8 of those Psi4's total energies are the higher, as they would be if it stopped in a higher state. The median difference is 0.3 meV. ", "ionisation": {"vertical_ionisation_energy": {"eV": {"ωB97M-V": 11.49, "PBE0-D3(BJ)": 11.4, "r²SCAN-D4": 11.26, "B2GP-PLYP-D3(BJ)": 11.48, "CCSD(T)": 11.56}, "agreement": "They agree on its sign, and span 0.30 eV (3% of ωB97M-V's).", "of_which_eV": {"spin–orbit": 0.0}}, "adiabatic_ionisation_energy": {"eV": {"ωB97M-V": 10.94, "PBE0-D3(BJ)": 10.85, "r²SCAN-D4": 10.76, "B2GP-PLYP-D3(BJ)": 10.91, "CCSD(T)": 10.96}, "agreement": "They agree on its sign, and span 0.20 eV (2% of ωB97M-V's).", "of_which_eV": {"zero-point": -0.05, "spin–orbit": 0.0}}, "the_ion's_relaxation_from_the_neutral's_structure_in_ωB97M-V_eV": -0.49, "the_orbital_that_is_emptied_in_ωB97M-V": {"percent_on": {"N 2p": 85, "F 2p": 9, "B 2p": 5}, "rms_radius_Å": 1.2, "without_that_electron_it_is_a": "doublet"}}, "attachment": {"notes": ["At the neutral's structure, BF2(NH2)⁻ isn't bound in these calculations, so no vertical affinity is given.", "No form of BF2(NH2)⁻ was found that holds its electron and lies less than 1 eV above BF2(NH2), in ωB97X-D3(BJ) and without zero-point energy.", "With its dipole of 2.7 D in ωB97M-V, the neutral may hold an electron very weakly at its own structure, farther out than these bases reach."]}, "breaking": {"a_threshold_is": "The least energy that an electron has to bring, for two parts at rest in their lowest forms. An ion can appear later than that, since no barrier or rate of breaking is calculated, and attachment happens only at the molecule's resonances, which aren't calculated either. A negative threshold means that the step gives out energy. To break a bond into neutrals or an ion pair, an electron usually has to excite the molecule first, which can take several eV more than the energy given. Only the breaks that are listed were calculated, and another, such as one within a ligand or the loss of H2 or HX, may need less.", "breaks": [{"parts": [{"species": "BF(NH2)", "name": "amidofluoroboron", "spins": {"BF(NH2)": "doublet", "BF(NH2)⁺": "singlet", "BF(NH2)⁻": "singlet"}, "in_ωB97M-V_eV": {"adiabatic ionisation energy": 7.04, "adiabatic electron affinity": 0.49}}, {"species": "F", "name": "fluorine atom", "spins": {"F": "doublet", "F⁺": "triplet", "F⁻": "singlet"}, "in_ωB97M-V_eV": {"adiabatic ionisation energy": 17.43, "adiabatic electron affinity": 3.34}}], "thresholds": [{"bond dissociation energy at 0 K": "BF2(NH2) → BF(NH2) + F", "eV": {"ωB97M-V": 7.35, "PBE0-D3(BJ)": 7.1, "r²SCAN-D4": 7.12, "B2GP-PLYP-D3(BJ)": 7.25, "CCSD(T)": 7.31}, "agreement": "They agree on its sign, and span 0.25 eV (3% of ωB97M-V's).", "of_which_eV": {"zero-point": -0.14, "spin–orbit": 0.0}}, {"dissociative ionisation": "e⁻ + BF2(NH2) → BF(NH2)⁺ + F + 2 e⁻", "eV": {"ωB97M-V": 14.39, "PBE0-D3(BJ)": 14.39, "r²SCAN-D4": 14.46, "B2GP-PLYP-D3(BJ)": 14.42, "CCSD(T)": 14.51}, "agreement": "They agree on its sign, and span 0.12 eV (1% of ωB97M-V's).", "of_which_eV": {"zero-point": -0.14, "spin–orbit": 0.0}, "dissociation_energy_of_BF2(NH2)⁺_into_these_in_ωB97M-V_eV": 3.45}, {"dissociative ionisation": "e⁻ + BF2(NH2) → BF(NH2) + F⁺ + 2 e⁻", "eV": {"ωB97M-V": 24.78, "PBE0-D3(BJ)": 24.53, "r²SCAN-D4": 24.64, "B2GP-PLYP-D3(BJ)": 24.62, "CCSD(T)": 24.64}, "agreement": "They agree on its sign, and span 0.25 eV (1% of ωB97M-V's).", "of_which_eV": {"zero-point": -0.14, "spin–orbit": 0.0}, "dissociation_energy_of_BF2(NH2)⁺_into_these_in_ωB97M-V_eV": 13.84}, {"dissociative attachment": "e⁻ + BF2(NH2) → BF(NH2)⁻ + F", "eV": {"ωB97M-V": 6.86, "PBE0-D3(BJ)": 6.84, "r²SCAN-D4": 6.91, "B2GP-PLYP-D3(BJ)": 6.92, "CCSD(T)": 6.84}, "agreement": "They agree on its sign, and span 0.08 eV (1% of ωB97M-V's).", "of_which_eV": {"zero-point": -0.2, "spin–orbit": 0.0}}, {"dissociative attachment": "e⁻ + BF2(NH2) → BF(NH2) + F⁻", "eV": {"ωB97M-V": 4.01, "PBE0-D3(BJ)": 3.88, "r²SCAN-D4": 3.83, "B2GP-PLYP-D3(BJ)": 3.89, "CCSD(T)": 3.97}, "agreement": "They agree on its sign, and span 0.18 eV (4% of ωB97M-V's).", "of_which_eV": {"zero-point": -0.14, "spin–orbit": 0.0}}, {"ion pair": "e⁻ + BF2(NH2) → BF(NH2)⁺ + F⁻ + e⁻", "eV": {"ωB97M-V": 11.05, "PBE0-D3(BJ)": 11.17, "r²SCAN-D4": 11.18, "B2GP-PLYP-D3(BJ)": 11.07, "CCSD(T)": 11.17}, "agreement": "They agree on its sign, and span 0.13 eV (1% of ωB97M-V's).", "of_which_eV": {"zero-point": -0.14, "spin–orbit": 0.0}}]}, {"parts": [{"species": "BF2", "name": "boron difluoride", "spins": {"BF2": "doublet"}, "notes": ["Its ions weren't calculated here."]}, {"species": "NH2", "name": "amino radical", "spins": {"NH2": "doublet", "NH2⁺": "triplet", "NH2⁻": "singlet"}, "in_ωB97M-V_eV": {"adiabatic ionisation energy": 11.11, "adiabatic electron affinity": 0.67}}], "thresholds": [{"bond dissociation energy at 0 K": "BF2(NH2) → BF2 + NH2", "eV": {"ωB97M-V": 5.9, "PBE0-D3(BJ)": 5.69, "r²SCAN-D4": 5.53, "B2GP-PLYP-D3(BJ)": 5.76, "CCSD(T)": 5.81}, "agreement": "They agree on its sign, and span 0.37 eV (6% of ωB97M-V's).", "of_which_eV": {"zero-point": -0.29, "spin–orbit": 0.0}}, {"dissociative ionisation": "e⁻ + BF2(NH2) → BF2 + NH2⁺ + 2 e⁻", "eV": {"ωB97M-V": 17.0, "PBE0-D3(BJ)": 16.79, "r²SCAN-D4": 16.61, "B2GP-PLYP-D3(BJ)": 16.84, "CCSD(T)": 16.93}, "agreement": "They agree on its sign, and span 0.39 eV (2% of ωB97M-V's).", "of_which_eV": {"zero-point": -0.35, "spin–orbit": 0.0}, "dissociation_energy_of_BF2(NH2)⁺_into_these_in_ωB97M-V_eV": 6.06}, {"dissociative attachment": "e⁻ + BF2(NH2) → BF2 + NH2⁻", "eV": {"ωB97M-V": 5.23, "PBE0-D3(BJ)": 5.15, "r²SCAN-D4": 5.0, "B2GP-PLYP-D3(BJ)": 5.12, "CCSD(T)": 5.08}, "agreement": "They agree on its sign, and span 0.23 eV (4% of ωB97M-V's).", "of_which_eV": {"zero-point": -0.3, "spin–orbit": 0.0}}]}], "notes": ["Some or all of the channels that give an ion of BF2 are missing here, and they may need much less than those given."]}, "structures": [{"species": "BF2(NH2)", "spin": "singlet", "in_ωB97X-D3(BJ)": {"parts": [{"part": "B", "count": 1, "Hirshfeld_charge_e": 0.33}, {"part": "F", "count": 2, "distances_Å": {"B–F": 1.337}, "Hirshfeld_charge_e": -0.17}, {"part": "NH2", "count": 1, "distances_Å": {"B–N": 1.398}, "Hirshfeld_charge_e": 0.0}], "angles_degrees": {"F–B–F": [118], "F–B–N": [121]}, "zero_point_energy_eV": 1.003, "harmonic_wavenumbers_cm⁻¹": "377 433 469 536 664 872 912 1417 1450 1642 3653 3753", "atoms_Å": "B 0.000 0.000 0.000; F -1.099 -0.435 0.625; F 1.161 -0.583 0.314; N -0.063 1.027 -0.945; H -0.927 1.476 -1.195; H 0.751 1.368 -1.424"}}, {"species": "BF2(NH2)⁺", "spin": "doublet", "⟨S²⟩_in_ωB97M-V": 0.75, "starts_relaxed": {"by the learned potential": 22, "by DFT": 7}, "in_ωB97X-D3(BJ)": {"parts": [{"part": "B", "count": 1, "Hirshfeld_charge_e": 0.51, "Hirshfeld_spin": 0.05}, {"part": "F", "count": 2, "distances_Å": {"B–F": 1.287}, "Hirshfeld_charge_e": -0.06, "Hirshfeld_spin": 0.02}, {"part": "NH2", "count": 1, "distances_Å": {"B–N": 1.554}, "Hirshfeld_charge_e": 0.61, "Hirshfeld_spin": 0.91}], "angles_degrees": {"F–B–F": [129], "F–B–N": [115]}, "zero_point_energy_eV": 0.949, "harmonic_wavenumbers_cm⁻¹": "116 320 454 529 768 840 880 1246 1569 1661 3411 3510", "atoms_Å": "B 0.000 0.000 0.000; F -0.914 -0.068 0.904; F 1.044 -0.736 -0.165; N -0.185 1.134 -1.047; H -0.965 1.800 -1.006; H 0.466 1.270 -1.831"}}], "run_times": ["ωB97X-D3(BJ) relaxations of a neutral species, with its vibrations, and its single points in four functionals and with spin–orbit coupling, and its ions at that structure, its Hartree–Fock orbitals and its dipole in small fields, in PySCF, 4 runs (1 to 6 atoms): 14 to 146 s each on 4 vCPUs (AMD EPYC).", "CCSD(T) in a quadruple-zeta basis, in PySCF, 2 runs (6 atoms): 91 to 97 s each on 8 vCPUs (AMD EPYC, Intel Xeon).", "search over the ions' shapes, conformers and spins, with the learned potential OrbMol-v2, 3 runs (3 to 6 atoms): 16 to 22 s each on 4 vCPUs (AMD EPYC).", "ωB97X-D3(BJ) relaxations of a cation, with its vibrations, and its single points in four functionals and with spin–orbit coupling, in PySCF, 4 runs (1 to 6 atoms): 10 to 212 s each on 4 vCPUs (AMD EPYC, Intel Xeon).", "ωB97X-D3(BJ) relaxations of an anion, in PySCF (6 atoms): 212 s on 4 vCPUs (AMD EPYC).", "search over shapes, conformers and spins, with the learned potential OrbMol-v2 (5 atoms): 19 s on 4 vCPUs (AMD EPYC).", "CCSD(T) in a quadruple-zeta basis, in PySCF, 10 runs (1 to 5 atoms): 7 to 76 s each on 4 vCPUs (AMD EPYC).", "ωB97X-D3(BJ) relaxations of an anion, with its vibrations, and its single points in four functionals and with spin–orbit coupling, in PySCF, 3 runs (1 to 5 atoms): 13 to 108 s each on 4 vCPUs (AMD EPYC, Intel Xeon).", "ωB97X-D3(BJ) relaxations of a neutral species, with its vibrations, and its single points in four functionals and with spin–orbit coupling, in PySCF (3 atoms): 39 s on 4 vCPUs (AMD EPYC)."]}